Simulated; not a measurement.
{"formula": "Zr2TiNi4Sb4", "space_group": "I-42m", "property": "lattice thermal conductivity", "of": {"temperature_K": 300}, "method": {"name": "the phonons' Boltzmann equation with three-phonon, four-phonon and isotope scattering, and wave-like tunnelling between branches, on forces from r²SCAN", "program": "The DFT code, phono3py 4.13 and FourPhonon 1.3, with our own scripts for the force constants", "known_error": "In our test of r²SCAN near 300 K on 44 crystals that are bonded in three dimensions, it lay typically 13% above single crystals' measured values and 50% above polycrystals', and one in ten was off by a factor of 2."}, "notes": ["Zr and Ti are ordered here on sites with like surroundings, over which a real sample may mix them at random. The conductivity is the ordered model's. Scattering by disorder is left out, so the disordered alloy's may be several times lower, above all where it mixes unlike masses.", "The conductivity is a mean over directions, for the perfect lattice as it is at 0 K, whether or not that survives to this temperature.", "The force constants were fitted to the forces in 126 randomly displaced supercells, with Born charges found by perturbation theory with r²SCAN.", "The strongest bonds set the cubic forces' share, which says little of a loosely held atom.", "The carriers' medians are weighted by the heat that each mode carries, and that of the free path needn't be the product of the other two. These medians follow whichever modes still carry the heat, so more scattering can raise them.", "Branches are counted from the lowest at each wavevector.", "The phonons' mesh has 810 wavevectors, and a listed mode's share of the heat is that of all its equivalent wavevectors together. The modes nearest Γ also stand for the longer waves that the mesh misses, so their shares, and those of the lowest frequencies, depend on the mesh.", "Tunnelling between branches is in the conductivity, and is left out of the shares of the heat and of the medians.", "An element's sites are numbered in the order in which the structure lists them.", "Wavevectors q are in the reciprocal axes of the conventional cell.", "The values leave out spin–orbit coupling."], "caution": "The crystal's structure or ground state is in some doubt; see the notes after the results.", "values": {"conductivity_W_per_m_K": 8.1, "conductivity_by_axis_W_per_m_K": {"a": 8.3, "b": 8.3, "c": 7.7}, "isotopically_pure_conductivity_W_per_m_K": 8.2, "conductivity_in_100_nm_grains_W_per_m_K": 4.6, "conductivity_by_axis_within_one_100_nm_grain_W_per_m_K": {"a": 4.9, "b": 4.9, "c": 4.2}, "frequency_below_which_heat_is_carried_in_100_nm_grains_cm-1": {"50%": 73, "90%": 164}, "percent_of_heat_by_the_lowest_three_branches_in_100_nm_grains": 63, "lattice_thermal_diffusivity_mm2_per_s": 4.1, "isochoric_heat_capacity_MJ_per_m3_K": 1.98, "heat_carriers": {"median_free_path_nm": 64, "median_speed_km_per_s": 2.8, "median_lifetime_ps": 20, "percent_of_heat_capacity_that_carries_half_the_heat": 0.97}, "frequency_below_which_heat_is_carried_cm-1": {"50%": 55, "90%": 145}, "percent_of_heat_by_frequency_cm-1": {"0 to 20": 7, "20 to 40": 22, "40 to 60": 24, "60 to 80": 18, "80 to 100": 7, "100 to 120": 3, "120 to 140": 5, "140 to 160": 7, "160 to 180": 2, "over 180": 4}, "percent_of_heat_by_branch": {"1": 24, "2": 26, "3": 27, "4": 2, "5": 1, "6": 1, "7 to 33": 19}, "modes_that_carry_the_most_heat": [{"branch": 3, "at": "q = (1/9, 0, 1/5)", "equivalent_wavevectors": 8, "frequency_cm-1": 43, "speed_km_per_s": 5.0, "lifetime_ps": 51, "percent_of_heat": 4.8}, {"branch": 3, "at": "q = (1/9, 0, 0)", "equivalent_wavevectors": 4, "frequency_cm-1": 33, "speed_km_per_s": 5.3, "lifetime_ps": 66, "percent_of_heat": 4.2}, {"branch": 3, "at": "q = (0, 0, 1/5)", "equivalent_wavevectors": 2, "frequency_cm-1": 30, "speed_km_per_s": 5.3, "lifetime_ps": 99, "percent_of_heat": 2.8}, {"branch": 2, "at": "q = (1/9, 0, 1/5)", "equivalent_wavevectors": 8, "frequency_cm-1": 26, "speed_km_per_s": 3.1, "lifetime_ps": 75, "percent_of_heat": 2.7}, {"branch": 2, "at": "q = (1/9, 0, 0)", "equivalent_wavevectors": 4, "frequency_cm-1": 19, "speed_km_per_s": 3.0, "lifetime_ps": 120, "percent_of_heat": 2.5}, {"branch": 3, "at": "q = (1/9, 1/9, 1/5)", "equivalent_wavevectors": 8, "frequency_cm-1": 54, "speed_km_per_s": 4.9, "lifetime_ps": 29, "percent_of_heat": 2.3}, {"branch": 1, "at": "q = (1/9, 0, 0)", "equivalent_wavevectors": 4, "frequency_cm-1": 18, "speed_km_per_s": 2.9, "lifetime_ps": 120, "percent_of_heat": 2.2}, {"branch": 1, "at": "q = (1/9, 0, 1/5)", "equivalent_wavevectors": 8, "frequency_cm-1": 25, "speed_km_per_s": 2.9, "lifetime_ps": 68, "percent_of_heat": 2.2}], "heat_capacity_weighted_anharmonic_linewidth_percent_of_frequency": 0.61, "cubic_forces_at_classical_thermal_displacements_percent_of_harmonic": 14, "four_phonon_percent_of_heat_carrying_phonons_scattering": 2, "tunnelling_percent_of_conductivity": 2}, "structure": {"cell": {"a": 6.006, "c": 11.909}, "sites": [["Zr", "4d", 0, 0.5, 0.25], ["Ti", "2a", 0, 0, 0], ["Ni", "8i", 0.234, 0.234, 0.1254], ["Sb", "4c", 0, 0.5, 0], ["Sb", "4e", 0, 0, 0.2633]], "relaxed_in": "r²SCAN", "starting_structure": "a calculated one from the Open Quantum Materials Database"}, "ground_state": {"method": "r²SCAN", "program": "dft", "energy_above_hull_meV_per_atom": 13, "magnetic_order": "none"}, "notes_on_the_results": {"notes": ["The conductivity would be 3% higher without four-phonon scattering, and unchanged in the relaxation-time approximation.", "Our own correction for the longest sound waves, which phono3py's mesh samples poorly, gives 12% of the conductivity.", "The grains' walls are taken to scatter every phonon. The conductivity in grains includes 0.15 W/(m K) of tunnelling, which was calculated again with the walls' scattering added to the modes' widths. The values by axis within one grain include tunnelling.", "By the fitted force constants, the lowest optical mode at Γ is 104 cm⁻¹, moving the atoms mostly perpendicular to c, with 80% of its kinetic energy on Sb (66% on Sb1 and 14% on Sb2) and 14% on Zr; and the lowest mode of the waves that double the cell, at the zone-boundary point q = (0, 0, 1), is 64 cm⁻¹, moving the atoms mostly perpendicular to c, with 54% of its kinetic energy on Sb (32% on Sb2 and 22% on Sb1), 26% on Zr and 20% on Ni. A mode can be low because its atoms are heavy, so these shares needn't show which atom is held most loosely.", "A separate calculation of its harmonic spectrum, by frozen waves, found no imaginary mode at its own wavevectors.", "The remaining notes are on the crystal's structure and ground state.", "Without spin–orbit coupling, a narrow gap in r²SCAN of a compound of Sb, Te, Hg or Tl can be too wide as well as too narrow."]}, "run_times": {"this_property": ["Drawing of randomly displaced supercells: 1 s on 4 vCPUs (AMD EPYC).", "r²SCAN single point, 104 runs: from 11 s (44 atoms, 2×2×2 k-mesh) to 38 s (55 atoms, 12 k-points) on 16 vCPUs, summing to 33 min.", "r²SCAN single point, 26 runs (33 atoms): from 27 s (9 k-points) to 39 s (12 k-points) on 4 vCPUs (AMD EPYC), summing to 15 min.", "r²SCAN DFPT permittivity and Born charges with their ground state (11 atoms, 5×5×5 k-mesh, further k-points of its own for the field's response): 28 s on 16 vCPUs (AMD EPYC).", "phono3py and FourPhonon, phonon Boltzmann transport with three-phonon scattering and randomly sampled four-phonon processes, after a fit of force constants to given forces (11 atoms, 810 three-phonon q-points): 3.2 min on 16 vCPUs (AMD EPYC).", "Together these used 11 vCPU-hours."]}}